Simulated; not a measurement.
{"formula": "Ca2Ga5Ge", "space_group": "Cmcm", "property": "plasma frequency and Fermi velocity", "method": {"name": "r²SCAN", "program": "The DFT code and BoltzTraP2 26.3.1", "known_error": "In our tests on 28 metals, its plasma frequencies missed the measured ones by 13% in the median and were mostly too high, most of all in the magnets Fe and FeSn, at 1.7 and 2.6 times the measured."}, "notes": ["BoltzTraP2 interpolated the bands from 1938 irreducible k-points. The sums over the Fermi surface are at 300 K, without spin–orbit coupling. The plasma frequency is Drude's, unscreened. All electrons are taken to have one mean free path λ, which isn't calculated. Correlations that make electrons heavier are left out."], "values": {"plasma_frequency_eV": 3.0, "rms_fermi_velocity_1e5_m_per_s": 5.1, "resistivity_times_mean_free_path_1e-16_ohm_m2": 30.1, "lowest_plasma_frequency_eV": 2.63, "highest_plasma_frequency_eV": 3.44, "resistivity_times_mean_free_path_along_best_axis_1e-16_ohm_m2": 24.4, "resistivity_times_mean_free_path_along_worst_axis_1e-16_ohm_m2": 36.1}, "structure": {"cell": {"a": 4.388, "b": 17.508, "c": 8.641}, "sites": [["Ca", "4a", 0, 0, 0], ["Ca", "4c", 0, 0.1966, 0.25], ["Ga", "4c", 0, 0.4258, 0.25], ["Ga", "8f", 0, 0.1906, 0.6047], ["Ga", "8f", 0, 0.3553, 0.5068], ["Ge", "4c", 0, 0.5672, 0.25]], "relaxed_in": "r²SCAN", "starting_structure": "a calculated one from the Alexandria database"}, "ground_state": {"method": "r²SCAN", "program": "dft", "energy_above_hull_meV_per_atom": 41, "magnetic_order": "none"}, "notes_on_the_results": {"notes": ["The plasma frequency is 3.44 eV along a, 2.88 along c and 2.63 along b, with a root mean square of 3.00. On their own k-mesh, these sums have 0.27 states per eV and atom at the Fermi level.", "The resistivity times λ is 24.4 × 10⁻¹⁶ Ω m² along a, 32.1 along c and 36.1 along b, with a harmonic mean of 30.1."]}, "run_times": {"this_property": ["r²SCAN single point with band energies, 9 runs (16 atoms, 160 k-points): from 15 s (bands at 64 k-points) to 1.8 min (bands at 1,938 k-points) on 16 vCPUs, summing to 5.7 min.", "BoltzTraP2, band interpolation and Boltzmann transport, 5 runs (16 atoms, 6 bands): from 4 s (64 irreducible k-points) to 25 s (1,938 irreducible k-points) on 4 vCPUs (AMD EPYC), summing to 42 s.", "Together these used 93 vCPU-minutes."]}}